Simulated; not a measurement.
{"formula": "Mn2TiTe4", "space_group": "C2/m", "property": "electric field gradients and quadrupole couplings", "method": {"name": "r²SCAN", "program": "dft", "known_error": "In our tests on 74 crystals, none a known magnet or with a U, 83 quadrupole couplings lay typically 10% from the measured ones, but small ones can be far off, and in four salts with nearly degenerate d orbitals Fe's Mössbauer splittings were mostly 1.6 to 3 times too large."}, "notes": ["The gradients are for atoms at rest. Vzz is the tensor's principal value of largest size. A coupling is the size of eQVzz/h, for the isotope's tabulated quadrupole moment Q (Stone, IAEA, INDC(NDS)-0833, 2021). A site's number counts its element's sites in the structure's order.", "Spin–orbit coupling is left out, which can move the gradients at and beside Te. In our tests it moved some heavy elements' by next to nothing, and Bi's in Bi₂Se₃ by over half.", "The gradients are those of the magnetic state, whose order, uneven filling of the orbitals or slight distortion can give a site a gradient or an asymmetry that the structure's symmetry forbids. Where it makes a site's atoms differ, the largest is given. An NQR line leaves out the hyperfine field of that order, which would split it.", "The remaining notes are on the crystal's structure and ground state.", "r²SCAN can give a metal moments that are too large, or that the real one lacks, and can choose the wrong order."], "caution": "Some of these results are doubtful; see the notes after them.", "structure": {"cell": {"a": 14.407, "b": 4.012, "c": 7.149, "beta": 118.03}, "sites": [["Mn", "4i", 0.2626, 0, 0.2896], ["Ti", "2a", 0, 0, 0], ["Te", "4i", 0.1123, 0, 0.4414], ["Te", "4i", 0.3671, 0, 0.0268]], "relaxed_in": "r²SCAN", "starting_structure": "a calculated one from the Alexandria database"}, "values": {"sites": {"Mn": {"Vzz_1e21_V_per_m2": -0.84, "asymmetry": 0.52, "Vzz_axis": "at 51° to its shortest bond (to Te)", "isotope": "55Mn", "quadrupole_coupling_size_MHz": 6.68, "highest_NQR_line_MHz": 1.91}, "Ti": {"Vzz_1e21_V_per_m2": -2.27, "asymmetry": 0.24, "isotope": "49Ti", "quadrupole_coupling_size_MHz": 13.6, "highest_NQR_line_MHz": 2.89}, "Te1": {"Vzz_1e21_V_per_m2": 6.15, "asymmetry": 0.23}, "Te2": {"Vzz_1e21_V_per_m2": 6.63, "asymmetry": 0.56}}}, "ground_state": {"method": "r²SCAN", "program": "dft", "energy_above_hull_meV_per_atom": 68, "magnetic_order": "ferromagnetic"}, "notes_on_the_results": {"notes": ["By Löwdin's projections, Mn's d orbitals hold 5.40 electrons, and dxy + dx²−y² − (dxz + dyz)/2 − dz² is −0.01, with z along the axis of Vzz. These counts move charge from anions to cations, so they compare only between sites with like neighbours, and to about 0.03 electron. A positive imbalance makes Vzz more positive, but uneven p orbitals, which aren't counted, often outweigh it.", "At Ti, Te1 and Te2, a coarser mesh of k-points may change the gradient by up to a quarter, or by 0.04 × 10²¹ V/m² where it is small."]}, "run_times": {"this_property": ["r²SCAN single point with electric field gradients, 2 runs (7 atoms, spin-polarised): 73 s (1,080 k-points) and 1.8 min (2,304 k-points) on 16 vCPUs (AMD EPYC).", "r²SCAN single point (7 atoms, 576 k-points, spin-polarised): 43 s on 16 vCPUs (AMD EPYC).", "Together these used 60 vCPU-minutes."]}}